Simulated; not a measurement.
{"formula": "NbTe3O9", "space_group": "Cc", "property": "effective masses", "method": {"name": "r²SCAN without spin–orbit coupling or phonons, as the bare bands' conductivity masses, averaged over each edge's carriers at 300 K", "program": "The DFT code and BoltzTraP2 26.3.1", "known_error": "We have no test on magnets or on bands as narrow as its holes', whose masses depend strongly on the functional, and whose real carriers often hop as small polarons."}, "notes": ["A carrier's mass is the harmonic mean over directions.", "The distance to the next band is the least at one k-point, among the states within 0.1 eV of the edge.", "The moments are held in their order, which a real crystal may have lost at 300 K. Another order, even of nearly the same energy, can halve or double a heavy mass.", "Coordinates of k are in the reciprocal axes of the conventional cell.", "The remaining notes are on the crystal's structure and ground state.", "r²SCAN can choose the wrong magnetic order, or give one to a crystal that really has none."], "caution": "Some of these results are doubtful; see the notes after them.", "structure": {"cell": {"a": 13.608, "b": 7.012, "c": 9.464, "beta": 119.99}, "sites": [["Nb", "4a", 0, 0.2431, 0], ["Te", "4a", 0.0829, 0.2352, 0.4608], ["Te", "4a", 0.2306, 0.4872, 0.8189], ["Te", "4a", 0.3494, 0.0936, 0.0964], ["O", "4a", 0.0056, 0.1853, 0.1881], ["O", "4a", 0.0912, 0.0311, 0.9801], ["O", "4a", 0.1386, 0.3992, 0.0999], ["O", "4a", 0.1999, 0.2432, 0.7016], ["O", "4a", 0.2129, 0.2735, 0.4369], ["O", "4a", 0.3505, 0.3408, 0.0142], ["O", "4a", 0.3579, 0.3973, 0.33], ["O", "4a", 0.4026, 0.0246, 0.4691], ["O", "4a", 0.4912, 0.1243, 0.2821]], "relaxed_in": "r²SCAN", "starting_structure": "a calculated one from the Alexandria database"}, "values": {"electron_mass_mₑ": 1.8, "electron_masses_by_direction_mₑ": {"at 15° from the normal to the ab plane": 1.1, "along b": 2.4, "at 15° from a": 2.8}, "electron_density_of_states_mass_mₑ": 1.8, "effective_density_of_conduction_states_at_300_K_per_cm3": 6e+19, "conduction_bottom_at": "zone-boundary point k = (0.5, 0.5, −0.5)", "distance_to_the_next_conduction_band_of_its_spin_eV": 2.09, "hole_mass_mₑ": 3.0, "hole_masses_by_direction_mₑ": {"at 2° from the normal to the ab plane": 1.8, "at 2° from a": 3.7, "along b": 6.2}, "hole_density_of_states_mass_mₑ": 2.7, "effective_density_of_valence_states_at_300_K_per_cm3": 1.1e+20, "valence_top_at": "zone-boundary point k = (0.5, 0.5, −0.5)", "distance_to_the_next_valence_band_of_its_spin_eV": 0.88}, "ground_state": {"method": "r²SCAN", "program": "dft", "energy_above_hull_meV_per_atom": 99, "magnetic_order": "antiferromagnetic"}, "notes_on_the_results": {"notes": ["The gap of these bands, 0.67 eV, is well under HSE06's, 1.43, so their edges may be other states than the real ones, or have other shapes.", "The remaining notes are on the crystal's structure and ground state.", "Where a spin is spread over several atoms, as here, the gap in r²SCAN was typically about half of HSE06's in our tests.", "By the formula's charges, its Te has a partly filled s shell, so in the real crystal those ions may split into two valences, and have no moments. In our tests the lowest forms of BaBiO₃, SrBiO₃ and BiO₂ had two Bi sites and no moments."]}, "run_times": {"this_property": ["r²SCAN single point with band energies, 5 runs (26 atoms, 108 k-points, spin-polarised): from 93 s (bands at 73 k-points) to 4.4 min (bands at 320 k-points) on 16 vCPUs (AMD EPYC), summing to 15 min.", "BoltzTraP2, band interpolation and Boltzmann transport (26 atoms, 4 bands, 584 irreducible k-points): 7 s on 4 vCPUs (AMD EPYC).", "Together these used 3.9 vCPU-hours."]}}